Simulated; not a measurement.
{"formula": "Zr4AuC2Sb", "space_group": "P-6m2", "property": "relaxed structure and formation energy", "method": {"name": "r²SCAN", "program": "dft", "known_error": "On alloys and other crystals with few anions or none in our tests, it missed measured formation enthalpies by 0.05 eV per atom and volumes by 1.5% on average. Its competing phases and elements may have used any of our builds. Put on one zero, their energies agreed within 0.13 meV per atom in nine of ten, but about one magnetic run in fifty ended in another state."}, "notes": ["A learned potential took the relaxation's first steps, and DFT finished it. No distortion of lower symmetry was looked for, except any that an order of spins or orbitals brings, so the crystal may be unstable against one.", "The values with spin–orbit coupling rest on a further run, with no atom moved. All the others leave it out.", "The hull is built from a list of measured and predicted phases of these elements, in the same method. Most of those were relaxed by a learned potential and then loosely by DFT, which in a few left the potential's cell as it was.", "In our tests the cohesive energies of 22 transition metals missed by 0.4 eV per atom on average, and a compound carries its elements' errors in proportion.", "The states at the Fermi level are averaged over about 0.1 eV.", "A label such as Zr1 counts that element's sites, in the structure's order.", "Our list of phases has no other structure of this formula, so none was compared."], "values": {"formation_energy_eV_per_atom": -0.828, "energy_above_hull_meV_per_atom": 64, "cohesive_energy_eV_per_atom": 6.32, "band_gap_eV": 0.0, "states_at_fermi_level_per_eV_per_atom": 0.64, "unenhanced_sommerfeld_coefficient_mJ_per_K2_per_mol_of_atoms": 1.5, "density_g_per_cm3": 8.4, "volume_Å3_per_atom": 17.49, "magnetic_order": "none", "formation_energy_with_spin_orbit_eV_per_atom": -0.835, "band_gap_with_spin_orbit_eV": 0.0, "states_at_fermi_level_with_spin_orbit_per_eV_per_atom": 0.57, "dimensions_of_bonding": 3, "is_polar": false, "nearest_neighbours_Å": {"Zr–C": 2.32, "Zr–Au": 2.95, "Zr–Sb": 3.03}, "neighbours": {"Zr1": "3 C at 2.32 Å, 3 Sb at 3.03 Å and 9 Zr (3 at 3.19 and 6 at 3.39 Å)", "Zr2": "3 C at 2.33 Å, 3 Au at 2.95 Å and 9 Zr (3 at 3.19 and 6 at 3.39 Å)", "Au": "6 Zr at 2.95 Å and 6 Au at 3.39 Å [distorted anticuboctahedron]", "C": "6 Zr (3 at 2.32 and 3 at 2.33 Å) [CZr₆ octahedron, angles 87 to 94°]", "Sb": "6 Zr at 3.03 Å and 6 Sb at 3.39 Å [anticuboctahedron]"}, "lowest_mixture_of_other_formulas": [{"formula": "ZrC", "space_group": "Fm-3m", "share_of_atoms": 0.5, "formation_energy_eV_per_atom": -1.003, "structure_is_from": "the Materials Project"}, {"formula": "Zr5AuSb3", "space_group": "P6_3/mcm", "share_of_atoms": 0.375, "formation_energy_eV_per_atom": -0.83, "structure_is_by_analogy": true}, {"formula": "ZrAu2", "space_group": "I4/mmm", "share_of_atoms": 0.125, "formation_energy_eV_per_atom": -0.637, "structure_is_from": "the Materials Project"}], "energy_above_that_mixture_meV_per_atom": 64}, "structure": {"cell": {"a": 3.388, "c": 14.075}, "sites": [["Zr", "2g", 0, 0, 0.3356], ["Zr", "2h", "1/3", "2/3", 0.1568], ["Au", "1a", 0, 0, 0], ["C", "2i", "2/3", "1/3", 0.2471], ["Sb", "1d", "1/3", "2/3", 0.5]], "relaxed_in": "r²SCAN", "before_relaxation": {"source": "a calculated one from the Open Quantum Materials Database", "space_group": "P-6m2", "cell": {"a": 3.387, "c": 14.233}, "sites": [["Zr", "2g", 0, 0, 0.3366], ["Zr", "2h", "1/3", "2/3", 0.159], ["Au", "1a", 0, 0, 0], ["C", "2i", "2/3", "1/3", 0.2481], ["Sb", "1d", "1/3", "2/3", 0.5]]}}, "notes_on_the_results": {"notes": ["Through its 3 C, each Zr shares edges with 3 Zr, and corners with 9 Zr (Zr–C–Zr 93 to 180°). That count leaves out Au and Sb.", "The formation energy is relative to ω-Zr (lower in r²SCAN than its usual form), fcc Au, graphite and rhombohedral Sb.", "No lower state came from starting with parallel or opposed spins. The first, coarse run had moments, which died in the relaxation."]}, "run_times": {"relaxation_and_ground_state": ["The learned potential PET-MAD, first guess at the structure, which DFT may not use (8 atoms): 15 s on 4 vCPUs (AMD EPYC).", "r²SCAN single point, 10 runs (8 atoms): from 8 s (324 k-points, light settings) to 25 s (363 k-points, spin-polarised, light settings) on 4 vCPUs, summing to 2.6 min.", "r²SCAN single point, 3 runs (16 atoms, spin-polarised, light settings): from 15 s (242 k-points) to 28 s (288 k-points) on 16 vCPUs (AMD EPYC), summing to 68 s.", "r²SCAN relaxation, 2 runs (8 atoms, 363 k-points, spin-polarised, 5 steps): 12 s each on 16 vCPUs (AMD EPYC).", "r²SCAN single point with band energies (8 atoms, 432 k-points, bands at 144 k-points): 39 s on 4 vCPUs (Intel Xeon).", "r²SCAN single point with density of states (8 atoms, 162 k-points, 1,296-point k-mesh for the density of states): 41 s on 4 vCPUs (Intel Xeon).", "r²SCAN+SOC single point with density of states (8 atoms, 162 k-points, 1,296-point k-mesh for the density of states): 14 s on 16 vCPUs (AMD EPYC).", "Together these used 45 vCPU-minutes."]}}